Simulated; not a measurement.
{"formula": "Sr3Pd8Cu", "space_group": "R3m", "property": "orbital make-up of the electronic states", "method": {"name": "r²SCAN, with Löwdin's projections of the states", "program": "our DFT code", "known_error": "In our tests on 61 crystals, our DFT code and VASP agreed within 0.05 eV on a centre and 1 point on a share nine times in ten, but another choice of orbitals often changes a share by 10 to 60% of itself, and typically moves a centre by 0.1 eV, or by 0.3 for an early metal's d and 0.7 for a metal's p."}, "notes": ["Our DFT code projects the states on free atoms' orbitals, made orthogonal by Löwdin's method, and our own script averages over energy, so counts and shares are approximate.", "A shell's centre is the mean energy of the middle 80% of its filled states, over all its element's atoms, and its marks are the means around their 10% and 90% points. Its count includes its share of the bonds, so a formally empty shell has one too.", "Energies are from the Fermi level, and states are counted down to −12 eV. A shell may have gaps between its marks, so its centre is a mean and needn't be a level. Weight in a distant band can pull a mark far out, and the centre too.", "Densities of states are of both spins, and are converged to about 5%, except beside narrow peaks and in dips. Those at the Fermi level are averaged over about 0.1 eV, so beside a steep edge they take in its tail.", "The rest of the states lies in shells that aren't named, such as most elements' outer s, or in no orbital, as between the atoms. Most metals' empty p shells aren't projected on, so their neighbours' counts and shares take in part of that weight.", "The empty d shell of Sr is projected on for the shares, and not for the counts.", "The d shell of Sr is wide enough to take in part of the neighbours' states, so its weight at the Fermi level can be too high."], "values": {"filled_shells": {"Pd 4d": {"electrons_per_atom": 9.5, "centre_eV": -2.53, "lower_mark_eV": -4.0, "upper_mark_eV": -1.0}, "Cu 3d": {"electrons_per_atom": 9.9, "centre_eV": -1.98, "lower_mark_eV": -3.1, "upper_mark_eV": -1.2}}, "states_at_the_fermi_level_per_eV_per_atom": 0.51, "mean_states_per_eV_per_atom_in_ranges_from_the_fermi_level": {"−1.5 to 0 eV": 1.22, "−0.3 to 0 eV": 0.49, "0 to 0.3 eV": 0.51, "0 to 1.5 eV": 0.32}, "shares_at_the_fermi_level_percent": {"Pd 4d": 75, "Sr 4d": 8, "Cu 3d": 1, "the rest": 16}, "states_at_the_fermi_level_per_eV_per_atom_of_its_element": {"Sr 4d": 0.17, "Pd 4d": 0.58, "Cu 3d": 0.054}}, "structure": {"cell": {"a": 5.49, "c": 26.629}, "sites": [["Sr", "3a", 0, 0, 0], ["Sr", "3a", 0, 0, 0.1301], ["Sr", "3a", 0, 0, 0.5192], ["Pd", "3a", 0, 0, 0.3174], ["Pd", "3a", 0, 0, 0.8181], ["Pd", "9b", 0.1666, 0.8334, 0.4002], ["Pd", "9b", 0.1667, 0.8333, 0.9026], ["Cu", "3a", 0, 0, 0.6533]], "relaxed_in": "r²SCAN", "starting_structure": "a calculated one from the Alexandria database"}, "ground_state": {"method": "r²SCAN", "program": "our DFT code", "energy_above_hull_meV_per_atom": 83, "magnetic_order": "none"}, "notes_on_the_results": {"notes": ["Within 1.5 eV of the Fermi level the density of states, per eV and atom and averaged over about 0.1 eV, is highest (3.29) at −1.45 eV. Within 1.5 eV of the Fermi level it is lowest (0.20) at +0.60 eV."]}, "run_times": {"this_property": ["Our DFT code, r²SCAN single point with density of states, 2 runs (12 atoms, 8×8×8 k-mesh, 14×14×14 k-mesh for the density of states): 71 to 88 s each on 16 vCPUs (AMD EPYC).", "Of these, the runs added for the analysis of the shells (methods run: r²SCAN) used 23 vCPU-minutes.", "Of these, the runs added for the analysis of the Fermi level (methods run: r²SCAN) used 19 vCPU-minutes.", "A calculation may also rest on runs that weren't added for it."]}}